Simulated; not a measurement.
{"material": "amorphous Pr₀.₆Ti₀.₄O₁.₀₃N₀.₄₄ on GaN", "family": "amorphous insulators on GaN and silicon carbide", "design": {"channel": "GaN", "host": "Pr", "guest": "Ti", "share": 0.4, "nitrogen": 0.3}, "what": "one periodic stack of amorphous Pr₀.₆Ti₀.₄O₁.₀₃N₀.₄₄ and GaN(0001), with two interfaces", "formula": "Ga120Pr25Ti17H18N141O49", "method": "Quenched from the melt with the learned potential PET-MAD, and partly relaxed in r²SCAN (our DFT code) with the channel's inner planes held. The barriers use this stack's line-up, HSE06 edges for the channel, and dielectric-dependent PBE0 edges for the vibrating glass. The channel is two mirrored halves, whose backs are capped with hydrogen and face each other across a gap.", "check_against_measurements": {"summary": "Barriers for holes were compared with 18 photoemission values from three groups, mostly of simple oxides on GaN. A change of insulator within one group's values was 0.63 eV off, against 1.03 eV for predicting no change, but among the metal oxides alone it was hardly better than predicting no change. Barriers for electrons failed the same check (1.6 eV off, no better than no change), and oxynitrides, the interface's own dipole and the other properties are unchecked.", "properties": {"barrier for holes": {"bar": "missed, with an error in a change of 0.63 eV, where 0.5 was allowed and predicting no change gives 1.03", "least_change_taken_as_resolved": "0.65 eV"}}, "failed": {"barrier for electrons": "an error in a change of 1.63 eV, against a bar of 0.50 and 1.60 for predicting no change"}}, "known_limit": "Against 12 measured cases on GaN and SiC, ten of this method's conduction edges were within about 0.8 eV, as often high as low. MgO's was about 3 eV too low, and that of an oxide of Al and Ti 1.5 eV too high. So a change in the barrier for electrons between insulators was no better than predicting none. Where our DFT code holds a lanthanide's 4f shell in the core, it uses pslibrary's PAW files with an added f projector. That projector was set by agreement with VASP, so a repeat in VASP isn't wholly independent.", "caveats": ["The learned potential treated Pr as La. DFT has Pr with its 4f shell in the core, so the edges leave out any 4f levels.", "By our own rule, a cell is partly crystallised if its cations' strongest Bragg peak is over half a perfect crystal's. Glassy ones have 0.15 to 0.4 of it, and some lie between.", "The hybrid's gaps of these glasses can miss those of real films by about 2 eV either way. Silica's is 9.9 eV against a measured 8.9 (Afanas'ev and Stesmans, 2000), and MgO's barriers on GaN are 2.3 eV for holes and 0.1 for electrons, against a measured 1.2 and 2.8 (Supardan and colleagues, 2019)."], "quench_ps": 13.8, "partly_crystallised": false, "strongest_bragg_peak_of_the_cations": 0.2, "barriers_ev": {"electrons": 0.872, "holes": -0.142}, "r2scan_gap_at_one_k_point_ev": 1.529, "largest_force_left_ev_angstrom": 0.14, "structure_from_learned_potential": {"lattice_angstrom": [[9.567, 5.524, 0.0], [-9.567, 5.524, 0.0], [0.0, 0.0, 46.982]], "sites_fractional": [["Ga", 0.0252, 0.5126, 0.5988], ["Ga", 0.1688, 0.8364, 0.5991], ["Ga", 0.9983, 0.9951, 0.5961], ["Ga", 0.1637, 0.3289, 0.593], ["Ga", 0.3089, 0.6501, 0.5963], ["Ga", 0.3343, 0.1662, 0.5963], ["Ga", 0.4978, 0.4994, 0.5967], ["Ga", 0.6606, 0.8254, 0.5976], ["Ga", 0.4939, 0.9919, 0.5955], ["Ga", 0.6741, 0.3357, 0.5983], ["Ga", 0.8279, 0.6604, 0.5983], ["Ga", 0.8359, 0.1635, 0.5978], ["N", 0.1657, 0.6787, 0.5801], ["N", 0.333, 0.0009, 0.5835], ["N", 0.1653, 0.1601, 0.5823], ["N", 0.3323, 0.4965, 0.5822], ["N", 0.4902, 0.8217, 0.5849], ["N", 0.5051, 0.3347, 0.5848], ["N", 0.6632, 0.6627, 0.5829], ["N", 0.8293, 0.9951, 0.5836], ["N", 0.6658, 0.1626, 0.5848], ["N", 0.843, 0.4988, 0.5855], ["N", 0.9974, 0.8279, 0.5845], ["N", 0.9966, 0.332, 0.5834], ["Ga", 0.1661, 0.6683, 0.5404], ["Ga", 0.3321, 0.999, 0.5418], ["Ga", 0.1663, 0.165, 0.5411], ["Ga", 0.3342, 0.5005, 0.541], ["Ga", 0.4986, 0.831, 0.5423], ["Ga", 0.5011, 0.3338, 0.5422], ["Ga", 0.6667, 0.6664, 0.5417], ["Ga", 0.8328, 0.9993, 0.5419], ["Ga", 0.667, 0.1666, 0.5423], ["Ga", 0.8357, 0.5004, 0.543], ["Ga", 0.0002, 0.8318, 0.5425], ["Ga", 0.9986, 0.3337, 0.5417], ["N", 0.0, 0.5, 0.5283], ["N", 0.1667, 0.8333, 0.5283], ["N", 0.0, 0.0, 0.5283], ["N", 0.1667, 0.3333, 0.5283], ["N", 0.3333, 0.6667, 0.5283], ["N", 0.3333, 0.1667, 0.5283], ["N", 0.5, 0.5, 0.5283], ["N", 0.6667, 0.8333, 0.5283], ["N", 0.5, 0.0, 0.5283], ["N", 0.6667, 0.3333, 0.5283], ["N", 0.8333, 0.6667, 0.5283], ["N", 0.8333, 0.1667, 0.5283], ["Ga", 0.0, 0.5, 0.4866], ["Ga", 0.1667, 0.8333, 0.4866], ["Ga", 0.0, 0.0, 0.4866], ["Ga", 0.1667, 0.3333, 0.4866], ["Ga", 0.3333, 0.6667, 0.4866], ["Ga", 0.3333, 0.1667, 0.4866], ["Ga", 0.5, 0.5, 0.4866], ["Ga", 0.6667, 0.8333, 0.4866], ["Ga", 0.5, 0.0, 0.4866], ["Ga", 0.6667, 0.3333, 0.4866], ["Ga", 0.8333, 0.6667, 0.4866], ["Ga", 0.8333, 0.1667, 0.4866], ["N", 0.1667, 0.6667, 0.473], ["N", 0.3333, 1.0, 0.473], ["N", 0.1667, 0.1667, 0.473], ["N", 0.3333, 0.5, 0.473], ["N", 0.5, 0.8333, 0.473], ["N", 0.5, 0.3333, 0.473], ["N", 0.6667, 0.6667, 0.473], ["N", 0.8333, 1.0, 0.473], ["N", 0.6667, 0.1667, 0.473], ["N", 0.8333, 0.5, 0.473], ["N", 0.0, 0.8333, 0.473], ["N", 1.0, 0.3333, 0.473], ["Ga", 0.1667, 0.6667, 0.4314], ["Ga", 0.3333, 1.0, 0.4314], ["Ga", 0.1667, 0.1667, 0.4314], ["Ga", 0.3333, 0.5, 0.4314], ["Ga", 0.5, 0.8333, 0.4314], ["Ga", 0.5, 0.3333, 0.4314], ["Ga", 0.6667, 0.6667, 0.4314], ["Ga", 0.8333, 1.0, 0.4314], ["Ga", 0.6667, 0.1667, 0.4314], ["Ga", 0.8333, 0.5, 0.4314], ["Ga", 0.0, 0.8333, 0.4314], ["Ga", 1.0, 0.3333, 0.4314], ["N", 0.0, 0.5, 0.4177], ["N", 0.1667, 0.8333, 0.4177], ["N", 0.0, 0.0, 0.4177], ["N", 0.1667, 0.3333, 0.4177], ["N", 0.3333, 0.6667, 0.4177], ["N", 0.3333, 0.1667, 0.4177], ["N", 0.5, 0.5, 0.4177], ["N", 0.6667, 0.8333, 0.4177], ["N", 0.5, 0.0, 0.4177], ["N", 0.6667, 0.3333, 0.4177], ["N", 0.8333, 0.6667, 0.4177], ["N", 0.8333, 0.1667, 0.4177], ["Ga", 0.0, 0.5, 0.3761], ["Ga", 0.1667, 0.8333, 0.3761], ["Ga", 0.0, 0.0, 0.3761], ["Ga", 0.1667, 0.3333, 0.3761], ["Ga", 0.3333, 0.6667, 0.3761], ["Ga", 0.3333, 0.1667, 0.3761], ["Ga", 0.5, 0.5, 0.3761], ["Ga", 0.6667, 0.8333, 0.3761], ["Ga", 0.5, 0.0, 0.3761], ["Ga", 0.6667, 0.3333, 0.3761], ["Ga", 0.8333, 0.6667, 0.3761], ["Ga", 0.8333, 0.1667, 0.3761], ["N", 0.1667, 0.6667, 0.3625], ["N", 0.3333, 1.0, 0.3625], ["N", 0.1667, 0.1667, 0.3625], ["N", 0.3333, 0.5, 0.3625], ["N", 0.5, 0.8333, 0.3625], ["N", 0.5, 0.3333, 0.3625], ["N", 0.6667, 0.6667, 0.3625], ["N", 0.8333, 1.0, 0.3625], ["N", 0.6667, 0.1667, 0.3625], ["N", 0.8333, 0.5, 0.3625], ["N", 0.0, 0.8333, 0.3625], ["N", 1.0, 0.3333, 0.3625], ["H", 0.3333, 1.0, 0.3407], ["H", 0.1667, 0.1667, 0.3407], ["H", 0.3333, 0.5, 0.3407], ["H", 0.5, 0.8333, 0.3407], ["H", 0.6667, 0.6667, 0.3407], ["H", 0.6667, 0.1667, 0.3407], ["H", 0.8333, 0.5, 0.3407], ["H", 0.0, 0.8333, 0.3407], ["H", 1.0, 0.3333, 0.3407], ["Ga", 0.0019, 0.5009, 0.9987], ["Ga", 0.1666, 0.8348, 0.0001], ["Ga", 0.0034, 0.0041, 0.0028], ["Ga", 0.1685, 0.3339, 0.9973], ["Ga", 0.3356, 0.6714, 0.9993], ["Ga", 0.335, 0.1705, 0.001], ["Ga", 0.4994, 0.501, 0.0075], ["Ga", 0.6661, 0.8371, 0.0032], ["Ga", 0.5024, 0.0054, 0.9995], ["Ga", 0.6715, 0.3366, 0.9986], ["Ga", 0.8347, 0.6711, 0.0022], ["Ga", 0.8324, 0.167, 0.9987], ["N", 0.1677, 0.6664, 0.0129], ["N", 0.3346, 0.003, 0.0141], ["N", 0.1697, 0.1719, 0.014], ["N", 0.3325, 0.5024, 0.0132], ["N", 0.4992, 0.8361, 0.0142], ["N", 0.504, 0.3363, 0.0138], ["N", 0.6657, 0.6686, 0.0148], ["N", 0.834, 0.0029, 0.0144], ["N", 0.6679, 0.1693, 0.0138], ["N", 0.8378, 0.5053, 0.0135], ["N", 0.0014, 0.8363, 0.0151], ["N", 0.0027, 0.3346, 0.0123], ["Ga", 0.1662, 0.6663, 0.0549], ["Ga", 0.3337, 0.9999, 0.0553], ["Ga", 0.1675, 0.1681, 0.0555], ["Ga", 0.3308, 0.5001, 0.0557], ["Ga", 0.499, 0.834, 0.0556], ["Ga", 0.501, 0.3317, 0.0561], ["Ga", 0.6681, 0.6681, 0.0569], ["Ga", 0.8339, 0.0017, 0.0558], ["Ga", 0.6669, 0.1666, 0.055], ["Ga", 0.8344, 0.5, 0.0551], ["Ga", 0.0011, 0.834, 0.0561], ["Ga", 0.0002, 0.3334, 0.0544], ["N", 0.0, 0.5, 0.0689], ["N", 0.1667, 0.8333, 0.0689], ["N", 0.0, 0.0, 0.0689], ["N", 0.1667, 0.3333, 0.0689], ["N", 0.3333, 0.6667, 0.0689], ["N", 0.3333, 0.1667, 0.0689], ["N", 0.5, 0.5, 0.0689], ["N", 0.6667, 0.8333, 0.0689], ["N", 0.5, 0.0, 0.0689], ["N", 0.6667, 0.3333, 0.0689], ["N", 0.8333, 0.6667, 0.0689], ["N", 0.8333, 0.1667, 0.0689], ["Ga", 0.0, 0.5, 0.1106], ["Ga", 0.1667, 0.8333, 0.1106], ["Ga", 0.0, 0.0, 0.1106], ["Ga", 0.1667, 0.3333, 0.1106], ["Ga", 0.3333, 0.6667, 0.1106], ["Ga", 0.3333, 0.1667, 0.1106], ["Ga", 0.5, 0.5, 0.1106], ["Ga", 0.6667, 0.8333, 0.1106], ["Ga", 0.5, 0.0, 0.1106], ["Ga", 0.6667, 0.3333, 0.1106], ["Ga", 0.8333, 0.6667, 0.1106], ["Ga", 0.8333, 0.1667, 0.1106], ["N", 0.1667, 0.6667, 0.1242], ["N", 0.3333, 1.0, 0.1242], ["N", 0.1667, 0.1667, 0.1242], ["N", 0.3333, 0.5, 0.1242], ["N", 0.5, 0.8333, 0.1242], ["N", 0.5, 0.3333, 0.1242], ["N", 0.6667, 0.6667, 0.1242], ["N", 0.8333, 1.0, 0.1242], ["N", 0.6667, 0.1667, 0.1242], ["N", 0.8333, 0.5, 0.1242], ["N", 0.0, 0.8333, 0.1242], ["N", 1.0, 0.3333, 0.1242], ["Ga", 0.1667, 0.6667, 0.1658], ["Ga", 0.3333, 1.0, 0.1658], ["Ga", 0.1667, 0.1667, 0.1658], ["Ga", 0.3333, 0.5, 0.1658], ["Ga", 0.5, 0.8333, 0.1658], ["Ga", 0.5, 0.3333, 0.1658], ["Ga", 0.6667, 0.6667, 0.1658], ["Ga", 0.8333, 1.0, 0.1658], ["Ga", 0.6667, 0.1667, 0.1658], ["Ga", 0.8333, 0.5, 0.1658], ["Ga", 0.0, 0.8333, 0.1658], ["Ga", 1.0, 0.3333, 0.1658], ["N", 0.0, 0.5, 0.1795], ["N", 0.1667, 0.8333, 0.1795], ["N", 0.0, 0.0, 0.1795], ["N", 0.1667, 0.3333, 0.1795], ["N", 0.3333, 0.6667, 0.1795], ["N", 0.3333, 0.1667, 0.1795], ["N", 0.5, 0.5, 0.1795], ["N", 0.6667, 0.8333, 0.1795], ["N", 0.5, 0.0, 0.1795], ["N", 0.6667, 0.3333, 0.1795], ["N", 0.8333, 0.6667, 0.1795], ["N", 0.8333, 0.1667, 0.1795], ["Ga", 0.0, 0.5, 0.2211], ["Ga", 0.1667, 0.8333, 0.2211], ["Ga", 0.0, 0.0, 0.2211], ["Ga", 0.1667, 0.3333, 0.2211], ["Ga", 0.3333, 0.6667, 0.2211], ["Ga", 0.3333, 0.1667, 0.2211], ["Ga", 0.5, 0.5, 0.2211], ["Ga", 0.6667, 0.8333, 0.2211], ["Ga", 0.5, 0.0, 0.2211], ["Ga", 0.6667, 0.3333, 0.2211], ["Ga", 0.8333, 0.6667, 0.2211], ["Ga", 0.8333, 0.1667, 0.2211], ["N", 0.1667, 0.6667, 0.2347], ["N", 0.3333, 1.0, 0.2347], ["N", 0.1667, 0.1667, 0.2347], ["N", 0.3333, 0.5, 0.2347], ["N", 0.5, 0.8333, 0.2347], ["N", 0.5, 0.3333, 0.2347], ["N", 0.6667, 0.6667, 0.2347], ["N", 0.8333, 1.0, 0.2347], ["N", 0.6667, 0.1667, 0.2347], ["N", 0.8333, 0.5, 0.2347], ["N", 0.0, 0.8333, 0.2347], ["N", 1.0, 0.3333, 0.2347], ["H", 0.3333, 1.0, 0.2565], ["H", 0.1667, 0.1667, 0.2565], ["H", 0.3333, 0.5, 0.2565], ["H", 0.5, 0.8333, 0.2565], ["H", 0.6667, 0.6667, 0.2565], ["H", 0.6667, 0.1667, 0.2565], ["H", 0.8333, 0.5, 0.2565], ["H", 0.0, 0.8333, 0.2565], ["H", 1.0, 0.3333, 0.2565], ["O", 0.2766, 0.4932, 0.8775], ["O", 0.0862, 0.6235, 0.8973], ["N", 0.825, 0.1399, 0.6398], ["Ti", 0.3256, 0.9994, 0.9485], ["Ti", 0.7859, 0.4454, 0.7658], ["O", 0.9583, 0.464, 0.757], ["O", 0.3428, 0.1726, 0.9616], ["Pr", 0.0337, 0.1239, 0.7165], ["N", 0.6577, 0.8117, 0.6388], ["O", 0.7392, 0.4165, 0.8043], ["N", 0.8755, 0.8563, 0.9106], ["O", 0.2042, 0.391, 0.8276], ["Pr", 0.9659, 0.8909, 0.8595], ["O", 0.8301, 0.1743, 0.9595], ["N", 0.1621, 0.8403, 0.9605], ["O", 0.9724, 0.5721, 0.687], ["O", 0.4027, 0.0681, 0.7311], ["N", 0.7828, 0.6316, 0.6373], ["O", 0.3336, 0.178, 0.6363], ["Ti", 0.4742, 0.274, 0.7368], ["O", 0.1465, 0.83, 0.7644], ["Pr", 0.6144, 0.6742, 0.8897], ["Pr", 0.3909, 0.9182, 0.88], ["O", 0.5128, 0.6036, 0.8419], ["N", 0.7976, 0.1991, 0.7878], ["Ti", 0.4896, 0.7599, 0.7802], ["Pr", 0.5586, 0.9872, 0.7296], ["O", 0.74, 0.6287, 0.6919], ["O", 0.6123, 0.1368, 0.6849], ["Pr", 0.9074, 0.4936, 0.8672], ["Pr", 0.8617, 0.0189, 0.7953], ["O", 0.4876, 0.3302, 0.7006], ["Ti", 0.3374, 0.5727, 0.841], ["O", 0.828, 0.7064, 0.9635], ["Pr", 0.5895, 0.1545, 0.809], ["O", 0.8494, 0.9301, 0.688], ["Ti", 0.2187, 0.9966, 0.7395], ["O", 0.9226, 0.2729, 0.7087], ["Pr", 0.1972, 0.5044, 0.9259], ["O", 0.134, 0.9394, 0.7046], ["O", 0.9465, 0.2987, 0.8518], ["Ti", 0.831, 0.3258, 0.943], ["Pr", 0.6866, 0.5983, 0.8138], ["O", 0.2387, 0.9539, 0.8436], ["Ti", 0.9614, 0.7893, 0.7732], ["N", 0.6614, 0.3031, 0.7418], ["Pr", 0.0115, 0.397, 0.8049], ["O", 0.9537, 0.9232, 0.7531], ["O", 0.665, 0.7819, 0.788], ["Pr", 0.1373, 0.6532, 0.7217], ["O", 0.0015, 0.4961, 0.9577], ["O", 0.1179, 0.096, 0.8119], ["O", 0.5901, 0.0868, 0.8554], ["Pr", 0.978, 0.7739, 0.6648], ["O", 0.156, 0.303, 0.6316], ["O", 0.5304, 0.6665, 0.6879], ["N", 0.0484, 0.2609, 0.7622], ["Ti", 0.5133, 0.847, 0.945], ["Pr", 0.1481, 0.1518, 0.9266], ["Pr", 0.3446, 0.0379, 0.673], ["O", 0.1852, 0.859, 0.639], ["O", 0.7891, 0.6373, 0.8607], ["Pr", 0.5444, 0.3006, 0.9215], ["N", 0.0469, 0.2776, 0.9043], ["N", 0.1816, 0.5723, 0.6297], ["O", 0.3394, 0.736, 0.8474], ["O", 0.4112, 0.2479, 0.819], ["Pr", 0.9908, 0.6912, 0.9325], ["N", 0.1711, 0.1617, 0.8705], ["Ti", 0.6402, 0.6414, 0.6565], ["O", 0.4909, 0.992, 0.636], ["Pr", 0.7335, 0.4115, 0.69], ["O", 0.5228, 0.4885, 0.9147], ["N", 0.2519, 0.1704, 0.7451], ["O", 0.6662, 0.8404, 0.9627], ["Ti", 0.8837, 0.2459, 0.7488], ["Pr", 0.7816, 0.1132, 0.8824], ["Ti", 0.8244, 0.9702, 0.6513], ["O", 0.3602, 0.6786, 0.9597], ["N", 0.7712, 0.3168, 0.9051], ["Pr", 0.2697, 0.3093, 0.7853], ["O", 0.4925, 0.7391, 0.7415], ["Pr", 0.7204, 0.7651, 0.7275], ["O", 0.0425, 0.5993, 0.8253], ["Ti", 0.2516, 0.1274, 0.8383], ["O", 0.8284, 0.9724, 0.8478], ["N", 0.3216, 0.0397, 0.9113], ["Ti", 0.3014, 0.3167, 0.6508], ["Ti", 0.6588, 0.1406, 0.6483], ["O", 0.1946, 0.3414, 0.9588], ["O", 0.4699, 0.4939, 0.6384], ["N", 0.5387, 0.8498, 0.9068], ["Pr", 0.2384, 0.7924, 0.8097], ["O", 0.6841, 0.3129, 0.6387], ["N", 0.2197, 0.2916, 0.6849], ["Ti", 0.8355, 0.863, 0.9476], ["O", 0.9175, 0.8022, 0.8097], ["O", 0.7852, 0.0347, 0.7413], ["Pr", 0.3718, 0.4854, 0.715], ["O", 0.3244, 0.6165, 0.7966], ["Ti", 0.1216, 0.3049, 0.8683], ["Pr", 0.0528, 0.3922, 0.6657], ["O", 0.9756, 0.9709, 0.6357], ["N", 0.2299, 0.5576, 0.6954], ["O", 0.4824, 0.4234, 0.7578], ["N", 0.6957, 0.3531, 0.9596], ["O", 0.9915, 0.01, 0.9632], ["N", 0.4763, 0.9169, 0.7836], ["Pr", 0.3803, 0.727, 0.6607], ["N", 0.8127, 0.6281, 0.7598], ["O", 0.3514, 0.8531, 0.6967], ["N", 0.4907, 0.9932, 0.9589]]}, "structure_after_r2scan": {"lattice_angstrom": [[9.567, 5.524, 0.0], [-9.567, 5.524, 0.0], [0.0, 0.0, 46.982]], "sites_fractional": [["Ga", 0.026, 0.5125, 0.5994], ["Ga", 0.1671, 0.8347, 0.5997], ["Ga", 0.9978, 0.9937, 0.5962], ["Ga", 0.1643, 0.3287, 0.5936], ["Ga", 0.309, 0.6494, 0.5967], ["Ga", 0.3338, 0.1653, 0.5968], ["Ga", 0.4976, 0.4986, 0.5971], ["Ga", 0.6608, 0.8249, 0.5982], ["Ga", 0.4928, 0.9909, 0.5958], ["Ga", 0.6737, 0.3353, 0.5986], ["Ga", 0.8275, 0.6598, 0.5987], ["Ga", 0.8358, 0.1626, 0.5981], ["N", 0.1659, 0.6782, 0.5803], ["N", 0.3319, 0.9998, 0.5837], ["N", 0.1653, 0.1595, 0.5826], ["N", 0.3324, 0.4957, 0.5823], ["N", 0.4903, 0.8214, 0.585], ["N", 0.5046, 0.3339, 0.5849], ["N", 0.6626, 0.662, 0.583], ["N", 0.8295, 0.9946, 0.5836], ["N", 0.6652, 0.1619, 0.5849], ["N", 0.8426, 0.4981, 0.5857], ["N", 0.9972, 0.827, 0.5844], ["N", 0.9973, 0.3317, 0.5837], ["Ga", 0.1661, 0.6684, 0.5407], ["Ga", 0.3319, 0.9989, 0.5421], ["Ga", 0.1664, 0.165, 0.5414], ["Ga", 0.3343, 0.5004, 0.5413], ["Ga", 0.4985, 0.8308, 0.5426], ["Ga", 0.5011, 0.3339, 0.5425], ["Ga", 0.6665, 0.6664, 0.542], ["Ga", 0.8327, 0.9993, 0.5421], ["Ga", 0.6669, 0.1665, 0.5426], ["Ga", 0.8359, 0.5004, 0.5433], ["Ga", 0.0001, 0.8315, 0.5427], ["Ga", 0.9986, 0.3337, 0.5421], ["N", 0.0, 0.5, 0.5283], ["N", 0.1667, 0.8333, 0.5283], ["N", 0.0, 0.0, 0.5283], ["N", 0.1667, 0.3333, 0.5283], ["N", 0.3333, 0.6667, 0.5283], ["N", 0.3333, 0.1667, 0.5283], ["N", 0.5, 0.5, 0.5283], ["N", 0.6667, 0.8333, 0.5283], ["N", 0.5, 0.0, 0.5283], ["N", 0.6667, 0.3333, 0.5283], ["N", 0.8333, 0.6667, 0.5283], ["N", 0.8333, 0.1667, 0.5283], ["Ga", 0.0, 0.5, 0.4866], ["Ga", 0.1667, 0.8333, 0.4866], ["Ga", 0.0, 0.0, 0.4866], ["Ga", 0.1667, 0.3333, 0.4866], ["Ga", 0.3333, 0.6667, 0.4866], ["Ga", 0.3333, 0.1667, 0.4866], ["Ga", 0.5, 0.5, 0.4866], ["Ga", 0.6667, 0.8333, 0.4866], ["Ga", 0.5, 0.0, 0.4866], ["Ga", 0.6667, 0.3333, 0.4866], ["Ga", 0.8333, 0.6667, 0.4866], ["Ga", 0.8333, 0.1667, 0.4866], ["N", 0.1667, 0.6667, 0.473], ["N", 0.3333, 1.0, 0.473], ["N", 0.1667, 0.1667, 0.473], ["N", 0.3333, 0.5, 0.473], ["N", 0.5, 0.8333, 0.473], ["N", 0.5, 0.3333, 0.473], ["N", 0.6667, 0.6667, 0.473], ["N", 0.8333, 1.0, 0.473], ["N", 0.6667, 0.1667, 0.473], ["N", 0.8333, 0.5, 0.473], ["N", 0.0, 0.8333, 0.473], ["N", 1.0, 0.3333, 0.473], ["Ga", 0.1667, 0.6667, 0.4314], ["Ga", 0.3333, 1.0, 0.4314], ["Ga", 0.1667, 0.1667, 0.4314], ["Ga", 0.3333, 0.5, 0.4314], ["Ga", 0.5, 0.8333, 0.4314], ["Ga", 0.5, 0.3333, 0.4314], ["Ga", 0.6667, 0.6667, 0.4314], ["Ga", 0.8333, 1.0, 0.4314], ["Ga", 0.6667, 0.1667, 0.4314], ["Ga", 0.8333, 0.5, 0.4314], ["Ga", 0.0, 0.8333, 0.4314], ["Ga", 1.0, 0.3333, 0.4314], ["N", 0.0, 0.5, 0.4177], ["N", 0.1667, 0.8333, 0.4177], ["N", 0.0, 0.0, 0.4177], ["N", 0.1667, 0.3333, 0.4177], ["N", 0.3333, 0.6667, 0.4177], ["N", 0.3333, 0.1667, 0.4177], ["N", 0.5, 0.5, 0.4177], ["N", 0.6667, 0.8333, 0.4177], ["N", 0.5, 0.0, 0.4177], ["N", 0.6667, 0.3333, 0.4177], ["N", 0.8333, 0.6667, 0.4177], ["N", 0.8333, 0.1667, 0.4177], ["Ga", 0.0, 0.5, 0.3761], ["Ga", 0.1667, 0.8333, 0.3761], ["Ga", 0.0, 0.0, 0.3761], ["Ga", 0.1667, 0.3333, 0.3761], ["Ga", 0.3333, 0.6667, 0.3761], ["Ga", 0.3333, 0.1667, 0.3761], ["Ga", 0.5, 0.5, 0.3761], ["Ga", 0.6667, 0.8333, 0.3761], ["Ga", 0.5, 0.0, 0.3761], ["Ga", 0.6667, 0.3333, 0.3761], ["Ga", 0.8333, 0.6667, 0.3761], ["Ga", 0.8333, 0.1667, 0.3761], ["N", 0.1667, 0.6667, 0.3625], ["N", 0.3333, 1.0, 0.3625], ["N", 0.1667, 0.1667, 0.3625], ["N", 0.3333, 0.5, 0.3625], ["N", 0.5, 0.8333, 0.3625], ["N", 0.5, 0.3333, 0.3625], ["N", 0.6667, 0.6667, 0.3625], ["N", 0.8333, 1.0, 0.3625], ["N", 0.6667, 0.1667, 0.3625], ["N", 0.8333, 0.5, 0.3625], ["N", 0.0, 0.8333, 0.3625], ["N", 1.0, 0.3333, 0.3625], ["H", 0.3333, 1.0, 0.3407], ["H", 0.1667, 0.1667, 0.3407], ["H", 0.3333, 0.5, 0.3407], ["H", 0.5, 0.8333, 0.3407], ["H", 0.6667, 0.6667, 0.3407], ["H", 0.6667, 0.1667, 0.3407], ["H", 0.8333, 0.5, 0.3407], ["H", 0.0, 0.8333, 0.3407], ["H", 1.0, 0.3333, 0.3407], ["Ga", 0.0025, 0.5021, 0.998], ["Ga", 0.167, 0.8358, 0.9994], ["Ga", 0.0033, 0.0044, 0.0018], ["Ga", 0.1685, 0.3346, 0.9966], ["Ga", 0.3357, 0.671, 0.9987], ["Ga", 0.3354, 0.1715, 0.0004], ["Ga", 0.4998, 0.5016, 0.0067], ["Ga", 0.6668, 0.8379, 0.0028], ["Ga", 0.5029, 0.0053, 0.9987], ["Ga", 0.6716, 0.3368, 0.998], ["Ga", 0.8352, 0.6713, 0.0014], ["Ga", 0.8327, 0.1683, 0.9982], ["N", 0.1683, 0.6674, 0.0126], ["N", 0.3354, 0.0042, 0.0137], ["N", 0.1695, 0.172, 0.0135], ["N", 0.3328, 0.5026, 0.0131], ["N", 0.4996, 0.836, 0.0139], ["N", 0.5041, 0.3369, 0.0137], ["N", 0.6666, 0.6694, 0.0145], ["N", 0.8348, 0.004, 0.0141], ["N", 0.6682, 0.1695, 0.0136], ["N", 0.8383, 0.5057, 0.0132], ["N", 0.0013, 0.837, 0.0147], ["N", 0.0029, 0.3357, 0.0121], ["Ga", 0.1662, 0.6664, 0.0545], ["Ga", 0.3338, 0.0001, 0.0549], ["Ga", 0.1673, 0.1681, 0.055], ["Ga", 0.3307, 0.5001, 0.0553], ["Ga", 0.499, 0.8341, 0.0552], ["Ga", 0.501, 0.3319, 0.0557], ["Ga", 0.6681, 0.6681, 0.0565], ["Ga", 0.8341, 0.002, 0.0554], ["Ga", 0.6668, 0.1665, 0.0546], ["Ga", 0.8345, 0.5002, 0.0547], ["Ga", 0.0011, 0.8342, 0.0556], ["Ga", 0.0003, 0.3336, 0.054], ["N", 0.0, 0.5, 0.0689], ["N", 0.1667, 0.8333, 0.0689], ["N", 0.0, 0.0, 0.0689], ["N", 0.1667, 0.3333, 0.0689], ["N", 0.3333, 0.6667, 0.0689], ["N", 0.3333, 0.1667, 0.0689], ["N", 0.5, 0.5, 0.0689], ["N", 0.6667, 0.8333, 0.0689], ["N", 0.5, 0.0, 0.0689], ["N", 0.6667, 0.3333, 0.0689], ["N", 0.8333, 0.6667, 0.0689], ["N", 0.8333, 0.1667, 0.0689], ["Ga", 0.0, 0.5, 0.1106], ["Ga", 0.1667, 0.8333, 0.1106], ["Ga", 0.0, 0.0, 0.1106], ["Ga", 0.1667, 0.3333, 0.1106], ["Ga", 0.3333, 0.6667, 0.1106], ["Ga", 0.3333, 0.1667, 0.1106], ["Ga", 0.5, 0.5, 0.1106], ["Ga", 0.6667, 0.8333, 0.1106], ["Ga", 0.5, 0.0, 0.1106], ["Ga", 0.6667, 0.3333, 0.1106], ["Ga", 0.8333, 0.6667, 0.1106], ["Ga", 0.8333, 0.1667, 0.1106], ["N", 0.1667, 0.6667, 0.1242], ["N", 0.3333, 1.0, 0.1242], ["N", 0.1667, 0.1667, 0.1242], ["N", 0.3333, 0.5, 0.1242], ["N", 0.5, 0.8333, 0.1242], ["N", 0.5, 0.3333, 0.1242], ["N", 0.6667, 0.6667, 0.1242], ["N", 0.8333, 1.0, 0.1242], ["N", 0.6667, 0.1667, 0.1242], ["N", 0.8333, 0.5, 0.1242], ["N", 0.0, 0.8333, 0.1242], ["N", 1.0, 0.3333, 0.1242], ["Ga", 0.1667, 0.6667, 0.1658], ["Ga", 0.3333, 1.0, 0.1658], ["Ga", 0.1667, 0.1667, 0.1658], ["Ga", 0.3333, 0.5, 0.1658], ["Ga", 0.5, 0.8333, 0.1658], ["Ga", 0.5, 0.3333, 0.1658], ["Ga", 0.6667, 0.6667, 0.1658], ["Ga", 0.8333, 1.0, 0.1658], ["Ga", 0.6667, 0.1667, 0.1658], ["Ga", 0.8333, 0.5, 0.1658], ["Ga", 0.0, 0.8333, 0.1658], ["Ga", 1.0, 0.3333, 0.1658], ["N", 0.0, 0.5, 0.1795], ["N", 0.1667, 0.8333, 0.1795], ["N", 0.0, 0.0, 0.1795], ["N", 0.1667, 0.3333, 0.1795], ["N", 0.3333, 0.6667, 0.1795], ["N", 0.3333, 0.1667, 0.1795], ["N", 0.5, 0.5, 0.1795], ["N", 0.6667, 0.8333, 0.1795], ["N", 0.5, 0.0, 0.1795], ["N", 0.6667, 0.3333, 0.1795], ["N", 0.8333, 0.6667, 0.1795], ["N", 0.8333, 0.1667, 0.1795], ["Ga", 0.0, 0.5, 0.2211], ["Ga", 0.1667, 0.8333, 0.2211], ["Ga", 0.0, 0.0, 0.2211], ["Ga", 0.1667, 0.3333, 0.2211], ["Ga", 0.3333, 0.6667, 0.2211], ["Ga", 0.3333, 0.1667, 0.2211], ["Ga", 0.5, 0.5, 0.2211], ["Ga", 0.6667, 0.8333, 0.2211], ["Ga", 0.5, 0.0, 0.2211], ["Ga", 0.6667, 0.3333, 0.2211], ["Ga", 0.8333, 0.6667, 0.2211], ["Ga", 0.8333, 0.1667, 0.2211], ["N", 0.1667, 0.6667, 0.2347], ["N", 0.3333, 1.0, 0.2347], ["N", 0.1667, 0.1667, 0.2347], ["N", 0.3333, 0.5, 0.2347], ["N", 0.5, 0.8333, 0.2347], ["N", 0.5, 0.3333, 0.2347], ["N", 0.6667, 0.6667, 0.2347], ["N", 0.8333, 1.0, 0.2347], ["N", 0.6667, 0.1667, 0.2347], ["N", 0.8333, 0.5, 0.2347], ["N", 0.0, 0.8333, 0.2347], ["N", 1.0, 0.3333, 0.2347], ["H", 0.3333, 1.0, 0.2565], ["H", 0.1667, 0.1667, 0.2565], ["H", 0.3333, 0.5, 0.2565], ["H", 0.5, 0.8333, 0.2565], ["H", 0.6667, 0.6667, 0.2565], ["H", 0.6667, 0.1667, 0.2565], ["H", 0.8333, 0.5, 0.2565], ["H", 0.0, 0.8333, 0.2565], ["H", 1.0, 0.3333, 0.2565], ["O", 0.2729, 0.4941, 0.8772], ["O", 0.0904, 0.6268, 0.8966], ["N", 0.8259, 0.1401, 0.64], ["Ti", 0.3282, 0.0032, 0.9478], ["Ti", 0.7796, 0.4418, 0.7657], ["O", 0.9529, 0.4583, 0.7572], ["O", 0.3437, 0.1748, 0.961], ["Pr", 0.0337, 0.1199, 0.7178], ["N", 0.6572, 0.8138, 0.6393], ["O", 0.7199, 0.4087, 0.8032], ["N", 0.8765, 0.8529, 0.9098], ["O", 0.2026, 0.3885, 0.8274], ["Pr", 0.9639, 0.8916, 0.8582], ["O", 0.8297, 0.1768, 0.9593], ["N", 0.1636, 0.8436, 0.9599], ["O", 0.9679, 0.5701, 0.6869], ["O", 0.4038, 0.0761, 0.7261], ["N", 0.7814, 0.6328, 0.6375], ["O", 0.3359, 0.177, 0.6367], ["Ti", 0.4694, 0.2757, 0.7357], ["O", 0.1416, 0.8211, 0.7627], ["Pr", 0.6138, 0.6723, 0.8877], ["Pr", 0.3911, 0.9138, 0.8795], ["O", 0.5106, 0.6032, 0.8408], ["N", 0.7937, 0.196, 0.7874], ["Ti", 0.4842, 0.7613, 0.7804], ["Pr", 0.5489, 0.9824, 0.7305], ["O", 0.7392, 0.6305, 0.692], ["O", 0.6119, 0.134, 0.6851], ["Pr", 0.9098, 0.4978, 0.8668], ["Pr", 0.8614, 0.0146, 0.7945], ["O", 0.4862, 0.3403, 0.7], ["Ti", 0.3346, 0.5719, 0.8403], ["O", 0.8283, 0.7054, 0.9629], ["Pr", 0.5856, 0.1523, 0.8095], ["O", 0.8516, 0.9287, 0.6883], ["Ti", 0.2221, 0.9902, 0.738], ["O", 0.926, 0.2712, 0.709], ["Pr", 0.1945, 0.506, 0.9247], ["O", 0.133, 0.9461, 0.7032], ["O", 0.9458, 0.3027, 0.8518], ["Ti", 0.8295, 0.3284, 0.9427], ["Pr", 0.6888, 0.6014, 0.8132], ["O", 0.2279, 0.9432, 0.8441], ["Ti", 0.9579, 0.7854, 0.7723], ["N", 0.6551, 0.3063, 0.7405], ["Pr", 0.0106, 0.3919, 0.8047], ["O", 0.945, 0.9176, 0.7525], ["O", 0.6607, 0.783, 0.7877], ["Pr", 0.1254, 0.6379, 0.7224], ["O", 0.001, 0.4997, 0.957], ["O", 0.1115, 0.0872, 0.8134], ["O", 0.5858, 0.0859, 0.856], ["Pr", 0.9738, 0.7743, 0.6668], ["O", 0.1597, 0.3029, 0.6319], ["O", 0.5292, 0.6664, 0.6881], ["N", 0.0473, 0.2552, 0.763], ["Ti", 0.513, 0.8435, 0.9446], ["Pr", 0.1475, 0.152, 0.9261], ["Pr", 0.3434, 0.0316, 0.6727], ["O", 0.1794, 0.8543, 0.6394], ["O", 0.7908, 0.6386, 0.8599], ["Pr", 0.5437, 0.2956, 0.9196], ["N", 0.0427, 0.2764, 0.9042], ["N", 0.1811, 0.5706, 0.6297], ["O", 0.3361, 0.7351, 0.8465], ["O", 0.4054, 0.2375, 0.819], ["Pr", 0.9936, 0.6955, 0.9316], ["N", 0.1695, 0.1612, 0.8711], ["Ti", 0.6396, 0.642, 0.6572], ["O", 0.4895, 0.9905, 0.6363], ["Pr", 0.7285, 0.4103, 0.6899], ["O", 0.5185, 0.4802, 0.9116], ["N", 0.2474, 0.1567, 0.7473], ["O", 0.6671, 0.8415, 0.9625], ["Ti", 0.8827, 0.2396, 0.7492], ["Pr", 0.7834, 0.1161, 0.8813], ["Ti", 0.8252, 0.9703, 0.652], ["O", 0.3587, 0.6759, 0.9592], ["N", 0.7711, 0.3211, 0.9046], ["Pr", 0.2671, 0.2998, 0.7864], ["O", 0.4896, 0.7405, 0.7416], ["Pr", 0.717, 0.7679, 0.7284], ["O", 0.0311, 0.5923, 0.8233], ["Ti", 0.248, 0.1204, 0.8391], ["O", 0.8273, 0.978, 0.8467], ["N", 0.3251, 0.0421, 0.9106], ["Ti", 0.303, 0.3146, 0.6519], ["Ti", 0.6584, 0.1399, 0.6487], ["O", 0.1942, 0.3435, 0.9582], ["O", 0.4708, 0.4936, 0.6385], ["N", 0.5357, 0.8418, 0.9064], ["Pr", 0.2288, 0.7875, 0.8095], ["O", 0.6834, 0.3119, 0.6389], ["N", 0.2166, 0.2858, 0.6855], ["Ti", 0.835, 0.8611, 0.9466], ["O", 0.9166, 0.8013, 0.8088], ["O", 0.7805, 0.0314, 0.7406], ["Pr", 0.3724, 0.4868, 0.7153], ["O", 0.316, 0.6165, 0.796], ["Ti", 0.1203, 0.3055, 0.8686], ["Pr", 0.0545, 0.3855, 0.6664], ["O", 0.9723, 0.9671, 0.6355], ["N", 0.2255, 0.5507, 0.6956], ["O", 0.4681, 0.4221, 0.7569], ["N", 0.6922, 0.3523, 0.959], ["O", 0.9908, 0.0088, 0.9622], ["N", 0.4686, 0.9195, 0.7825], ["Pr", 0.3729, 0.7217, 0.6623], ["N", 0.8051, 0.6247, 0.7596], ["O", 0.3446, 0.8467, 0.698], ["N", 0.4911, 0.9914, 0.9582]]}, "definitions": "The barrier for holes is the channel's valence edge less the insulator's, and that for electrons is the insulator's conduction edge less the channel's. By our own rule, the glass's valence edge passes over one filled level for every 20 anions, which in oxides usually puts it 0.2 to 0.7 eV under the highest, and with nitrogen can put it further. Its conduction edge passes over up to as many empty levels that are spread over fewer than ten atoms.", "run_times": ["r²SCAN and HSE06 on the channel's crystal in our DFT code (4 atoms): 11 s on 16 vCPUs (Intel Xeon).", "melt, quench and vibrations of the glass with PET-MAD, 6 runs (99 atoms): 926 to 1,402 s each on 4 vCPUs (AMD EPYC, Intel Xeon).", "r²SCAN relaxation of the glass in our DFT code, 6 runs (99 atoms): 269 to 1,143 s each on 16 vCPUs (Intel Xeon).", "levels of the glass in our DFT code, once with HSE06 and twice with dielectric-dependent PBE0, 6 runs (99 atoms): 393 to 760 s each on 16 vCPUs (Intel Xeon).", "melt and quench of the insulator on the channel with PET-MAD, 10 runs (280 atoms): 1,104 to 1,609 s each on 16 vCPUs (AMD EPYC).", "r²SCAN relaxation of the stack in our DFT code, 10 runs (370 atoms): 671 to 1,800 s each on 16 vCPUs (Intel Xeon)."]}